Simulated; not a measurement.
{"formula": "PdPt9Sn2", "space_group": "P4/mmm", "property": "electric field gradients and quadrupole couplings", "method": {"name": "r²SCAN", "program": "dft", "known_error": "In our tests on 74 crystals, 83 quadrupole couplings of various elements lay typically 10% from the measured ones, and within 25% four times in five, though small ones can be far off."}, "notes": ["Spin–orbit coupling is left out, which can move the gradients at and beside Pt and Sn. In our tests it moved some heavy elements' by next to nothing, and Bi's in Bi₂Se₃ by over half."], "caution": "Some of these results are doubtful; see the notes after them.", "structure": {"cell": {"a": 3.996, "c": 11.965}, "sites": [["Pd", "1a", 0, 0, 0], ["Pt", "1c", 0.5, 0.5, 0], ["Pt", "2e", 0, 0.5, 0.5], ["Pt", "2h", 0.5, 0.5, 0.3329], ["Pt", "4i", 0, 0.5, 0.1638], ["Sn", "2g", 0, 0, 0.3264]], "relaxed_in": "r²SCAN", "starting_structure": "a calculated one from the Alexandria database"}, "values": {"sites": null}, "ground_state": {"method": "r²SCAN", "program": "dft", "energy_above_hull_meV_per_atom": 36, "magnetic_order": "none"}, "notes_on_the_results": {"notes": ["The gradients are for atoms at rest. Vzz is the tensor's principal value of largest size, in 10²¹ V/m², and η its asymmetry. A site's number counts its element's sites in the structure's order. None is given as a value, since a gradient at Pt didn't settle.", "The gradient at Pt1 didn't settle, since its Vzz of about −0.15 changes by 0.08 on a coarser mesh of k-points.", "At Pt2, Vzz = −16.6 at right angles to c and η = 0.08.", "At Pt3, Vzz = −16.5 along c and η = 0.", "At Pt4, Vzz = −8.25 at right angles to c and η = 0.01.", "By Löwdin's projections, Pt2's d orbitals hold 9.05 electrons, and dxy + dx²−y² − (dxz + dyz)/2 − dz² is +0.03, with z along the axis of Vzz; Pt3's d orbitals hold 9.06 electrons, and dxy + dx²−y² − (dxz + dyz)/2 − dz² is +0.02, with z along the axis of Vzz; Pt4's d orbitals hold 9.01 electrons, and dxy + dx²−y² − (dxz + dyz)/2 − dz² is +0.03, with z along the axis of Vzz. These counts move charge from anions to cations, so they compare only between sites with like neighbours, and to about 0.03 electron. A positive imbalance makes Vzz more positive, but uneven p orbitals, which aren't counted, often outweigh it.", "Vzz at other sites: Pd −4.72, Sn −0.99.", "At another element's site that isn't called unsure, a coarser mesh of k-points may change the gradient by up to a quarter, or by 0.04 × 10²¹ V/m² where it is small."]}, "run_times": {"this_property": ["r²SCAN single point with electric field gradients (12 atoms, 968 k-points, 800 eV cutoff): 39 s on 16 vCPUs (AMD EPYC).", "r²SCAN single point with electric field gradients (12 atoms, 486 k-points, 800 eV cutoff): 48 s on 4 vCPUs (AMD EPYC).", "r²SCAN single point (12 atoms, 486 k-points): 34 s on 4 vCPUs (AMD EPYC).", "Together these used 16 vCPU-minutes."]}}